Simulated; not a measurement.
{"formula": "KIrCl6", "space_group": "F-43m", "property": "band gap", "method": {"name": "HSE06, without phonons or spin–orbit coupling", "program": "dft", "known_error": "In our one test on a magnet of a 4d or 5d metal HSE06's gap was about 2 eV wider than the measured one, and in 44 magnetic insulators of 3d metals it missed by 0.7 eV on average."}, "notes": ["The least direct gap is taken within one spin.", "HSE06 with spin–orbit coupling isn't set up here for magnets.", "Spin–orbit coupling, which is left out, may change this gap.", "The remaining notes are on the crystal's structure and ground state.", "Without a U, r²SCAN+rVV10 can turn an insulating oxide or halide with moments into a metal.", "The magnetic orders were compared without spin–orbit coupling, which is strong on Ir, and can change which is lowest.", "r²SCAN+rVV10 can give a metal moments that are too large, or that the real one lacks, and can choose the wrong order."], "caution": "Some of these results are doubtful; see the notes after them.", "structure": {"cell": {"a": 9.533}, "sites": [["K", "4a", 0, 0, 0], ["Ir", "4c", 0.25, 0.25, 0.25], ["Cl", "24g", 0.0087, 0.25, 0.25]], "relaxed_in": "r²SCAN+rVV10", "starting_structure": "a calculated one, made by putting other elements into a structure from the Materials Project or the Crystallography Open Database and relaxing it with the learned potential PET-OMat"}, "values": {"band_gap_eV": 0.68, "gap_type": "indirect", "valence_top_at": "W", "conduction_bottom_at": "Γ", "least_direct_gap_eV": 0.83, "least_direct_gap_at": "Γ", "band_gap_with_spin_orbit_eV": null}, "ground_state": {"method": "r²SCAN+rVV10", "program": "dft", "energy_above_hull_meV_per_atom": 44, "band_gap_eV": 0.0, "band_gap_with_spin_orbit_eV": 0.0, "magnetic_order": "ferromagnetic"}, "notes_on_the_results": {"notes": ["Both edges belong to the minority spin.", "HSE06's state is the lower of two that were found with the d or f orbitals filled differently, by 26 meV per atom.", "The structure was relaxed as a metal's, since r²SCAN+rVV10 leaves it no gap.", "The remaining notes are on the crystal's structure and ground state.", "Another structure of this formula, one from Alexandria in space group C2/c, lies 21 meV per atom below the crystal.", "Spin–orbit coupling takes the ground state's density of states at the Fermi level from 0.63 to 0.36 per eV per atom. So large a change may come from a sharp peak, and is then unreliable.", "By the formula's charges, its Ir has four 5d electrons, and in an octahedron spin–orbit coupling usually leaves such an ion with no moment (J = 0). So the real crystal may well have no moments on Ir, and no order of them. In our tests K₂OsBr₆ and Ba₂YIrO₆ kept their moments even with the coupling, though both are really non-magnetic (Warzanowski et al., doi:10.1103/PhysRevB.108.125120, 2023; and Hammerath et al., arXiv:1707.06027, 2017)."]}, "run_times": {"this_property": ["HSE06 single point with band energies, 3 runs (8 atoms, 4×4×4 k-mesh, spin-polarised): from 27 s (bands at 1 k-point) to 44 s (bands at 7 k-points) on 16 vCPUs (AMD EPYC), summing to 1.7 min.", "PBEsol+U single point, 3 runs (8 atoms, 16 k-points, spin-polarised): 2 to 5 s each on 4 vCPUs (AMD EPYC), summing to 12 s.", "PBEsol+U search for the lowest filling of the orbitals (8 atoms, 16 k-points, spin-polarised, light settings): 43 s on 4 vCPUs (AMD EPYC).", "PBEsol+U single point (8 atoms, 16 k-points, spin-polarised): 6 s on 4 vCPUs (AMD EPYC).", "Together these used 32 vCPU-minutes."]}}